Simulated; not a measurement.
{"formula": "YbSn(PO4)2", "space_group": "C2/c", "property": "band gap", "method": {"name": "HSE06, without phonons or spin–orbit coupling", "program": "dft", "known_error": "In our tests on two compounds of divalent ytterbium, HSE06's gap without spin–orbit coupling was 0.3 and 0.85 eV narrower than the measured one."}, "notes": ["HSE06 with spin–orbit coupling isn't set up here for magnets.", "Spin–orbit coupling, which is left out, may change this gap.", "Coordinates of k are in the reciprocal axes of the conventional cell.", "The remaining notes are on the crystal's structure and ground state.", "r²SCAN binds trivalent Yb too weakly, by about 0.6 eV for each Yb atom beyond its usual error, and divalent YbCl₂ by 0.4, in our tests against measurement.", "r²SCAN can give a metal moments that are too large, or that the real one lacks, and can choose the wrong order."], "caution": "Some of these results are doubtful; see the notes after them.", "values": {"band_gap_eV": 0.77, "gap_type": "direct", "valence_top_at": "Γ", "conduction_bottom_at": "Γ", "least_direct_gap_eV": 0.77, "band_gap_with_spin_orbit_eV": null}, "structure": {"cell": {"a": 16.254, "b": 5.248, "c": 7.989, "beta": 117.15}, "sites": [["Yb", "4e", 0, 0.6602, 0.25], ["Sn", "4c", 0.25, 0.25, 0], ["P", "8f", 0.1351, 0.2318, 0.2509], ["O", "8f", 0.0434, 0.2814, 0.082], ["O", "8f", 0.1313, 0.0279, 0.8435], ["O", "8f", 0.1512, 0.4544, 0.3933], ["O", "8f", 0.2206, 0.2198, 0.2183]], "relaxed_in": "r²SCAN", "starting_structure": "a guess, made by putting other elements into another crystal's structure, and relaxing or resizing it with learned potentials"}, "ground_state": {"method": "r²SCAN", "program": "dft", "energy_above_hull_meV_per_atom": 86, "band_gap_eV": 0.0, "band_gap_with_spin_orbit_eV": 0.0, "magnetic_order": "ferromagnetic", "kind_of_order_is_decided_in_this_method": false}, "notes_on_the_results": {"notes": ["HSE06 loses the moments that r²SCAN has, so its result is for a state without any.", "The valence bands are as high at the zone-boundary point k = (0.5, 0.5, 0), to within 0.01 eV.", "The structure was relaxed as a metal's, since r²SCAN leaves it no gap.", "The remaining notes are on the crystal's structure and ground state.", "The magnetic order is undecided, since the lowest states are too close to rank with confidence.", "r²SCAN puts ytterbium's filled 4f states too high, which often closes a gap, and then makes its magnetic order unreliable. In that functional the crystal's electrons nearly fill whole bands, so the real one may well be a semiconductor.", "Spin–orbit coupling takes the ground state's density of states at the Fermi level from 0.38 to 0.85 per eV per atom. So large a change may come from a sharp peak, and is then unreliable.", "Spin–orbit coupling takes the ground state's largest spin moment from 0.18 to 0.10 μB.", "Its moment on Yb probably comes from its 4f states lying too high, since divalent Yb has none."]}, "run_times": {"this_property": ["HSE06 single point with band energies, 2 runs (24 atoms, 48 k-points, spin-polarised): 10 min (bands at 4 k-points) and 14 min (bands at 5 k-points) on 16 vCPUs."]}}